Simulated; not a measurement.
{"title": "First ligand exchange, on amorphous SiO₂ with 4.1 OH per nm²: SiH₂I₂ binds at O–H and loses I as HI", "sort": "first ligand exchange", "process": "Steps of this sort occur in a precursor's half-cycle of atomic layer deposition. These molecules and this surface are one of many combinations that were calculated for comparison, and need not be a working process.", "equation": "O–H* + SiH₂I₂ → O–SiH₂I* + HI", "notation": "A star marks what is bound to the surface.", "surface": "amorphous SiO₂ with 4.1 OH per nm²", "molecules": ["SiH₂I₂, diiodosilane", "HI, hydrogen iodide"], "series": [{"series": "on several surfaces: SiH₂I₂ binds at X–H and loses I as HI", "what_changes": "the surface", "here": "amorphous SiO₂ with 4.1 OH per nm²"}, {"series": "on amorphous SiO₂ with 4.1 OH per nm²: SiH₂L₂ binds at O–H and loses L as HL", "what_changes": "the ligand L", "here": "I"}, {"series": "on amorphous SiO₂ with 4.1 OH per nm²: a precursor of Si binds at O–H and loses I as HI", "what_changes": "the rest of the precursor", "here": "SiH₂I₂"}, {"series": "on amorphous SiO₂ with 4.1 OH per nm²: SiH₂I₂ binds at O–H and loses L as HL", "what_changes": "which ligand L reacts", "here": "I"}, {"series": "on amorphous SiO₂ with 4.1 OH per nm²: SiH₂I₂ loses one I after another, the first as it arrives from the gas", "what_changes": "the number of ligands already lost", "here": 0}], "method": {"slab": "The slab was cut from a glass that the learned potential PET-MAD-S 1.6 quenched from the melt, and that r²SCAN+rVV10 relaxed to zero stress. Its lower part is held, and the cut bonds there are capped with H or OH. That potential chose which silanols to condense, and annealed the top, and r²SCAN+rVV10 then chose among several forms. This is one patch of 1.5 nm² of one glass, whose sites differ from each other and from other patches'. It has strained small rings, and hollows about 5 Å deep. For this record DFT relaxed all but the 34 held atoms of the slab's 101 (Si₂₉H₁₂O₆₀), in a periodic cell of 12.05 by 12.04 Å at 91° (1.45 nm²) that is 27.5 Å high.", "dft": "Plane-wave PAW DFT in our DFT code, with a cutoff of 540 eV (around which the plane waves fade out), the Γ point alone, Gaussian smearing of 0.01 eV and a dipole correction. Each gas is one molecule in a box, at the same cutoff. Structures were converged on r²SCAN+rVV10's own forces, to 0.03 eV/Å unless a doubt says otherwise, by our optimiser, in which a learned potential only chooses the next point. Each energy is then a single point with a search for lower electronic states, magnetic ones included. The values in HSE06-D3(BJ), rev-vdW-DF2, RPBE and ωB97M-V are such single points on r²SCAN+rVV10's structures, and not those methods' own minima or saddles. RPBE has no dispersion term, so can put a state that dispersion binds, as it does a large adsorbed molecule, far too high.", "search": "Paths were searched with the potential PET-MAD (PET-MAD-S 1.6, learned from r²SCAN without spin), with D3(BJ) added. From 14 choices of reacting atoms it relaxed 223 poses with the bonds half made, tried to climb from 36 of them to saddles, and drove the bonds from 20 other starts, and found 24 paths, repeats included. The choices were of these sorts: at an OH bonded to one Si, with that group's own hydrogen; at an OH bonded to one Si, whose proton is passed on by an OH bonded to one Si. A second learned potential made 191 further searches for saddles and relaxed 200 poses of the adsorbed gas. 8 of the lowest paths were then tried in DFT. The record gives one that runs downhill from the gas if there is one, and otherwise the lowest, preferring those without side reactions. Each saddle has a negative curvature in DFT, and was followed down on both sides. A lower path, or another reaction altogether, may exist. Any barrier between the gas and the path's start wasn't searched for in DFT.", "clusters": "A value “on a cluster” is the slab's in ωB97M-V, plus the named method's less ωB97M-V's on H10I2O2Si3, which is cut from each structure around the reacting atoms, with H on its 6 cut bonds. A gas is its own cluster. Those runs are our DFT code's, all-electron and scalar-relativistic, with the functionals in x2c-TZVPPall with added diffuse functions, and with no counterpoise correction. CCSD(T) is on restricted Hartree–Fock orbitals, with a frozen core and frozen natural orbitals, in x2c-TZVPPall, and MP2 adds the step to x2c-QZVPPall with diffuse functions, without extrapolating. Whatever the cluster leaves out, such as most of a molecule's binding by dispersion, stays the hybrid's. As a test of the cut, the change from r²SCAN+rVV10 to ωB97M-V in the barrier differs by 0.04 eV between cluster and slab, or 5% of that value.", "zero_point_terms": "They are harmonic, from the vibrations of 11 atoms at and around the reacting bonds, with all the others held. Each is for r²SCAN+rVV10's own states, and needn't suit a method whose value is between others.", "warnings": "The optimiser's points go through the program's interface for dynamics, which can warn of a trajectory's energy whenever the search jumps to an unrelated structure. A real change of electronic state at a given structure shows against its single point, and is then listed as a doubt."}, "known_errors": ["This sort of step missed our check against measurements. Against 4 measured apparent activation energies, of silanes with silica's OH and of water with Al–CH₃, with zero-point terms added, r²SCAN+rVV10 was off by 0.27 eV on average (31% of their mean size), and too low in 2. On the same structures the error was 0.26 eV (30%) in HSE06-D3(BJ), 0.28 eV (33%) in rev-vdW-DF2, 0.48 eV (56%) in RPBE. Of 5 differences over 0.3 eV between those cases, r²SCAN+rVV10 had the right sign in 3, and was off by 0.45 eV (55%) on average. One reference was measured in supercritical CO₂, and one is our slope through two measured rates. No barrier of a metal precursor, or on a nitride, was checked. As a rough test of energies, one molecule's ligand exchanges in r²SCAN+rVV10 released this share of a whole cycle's measured heat, which includes the film's condensation: 72% for Al₂O₃.", "In 97 random steps of this kind, searched with one potential, a second search with twice the tries found a path more than 0.1 eV lower, or one with no barrier, in 16, where barriers averaged 0.9 eV. Three slower ones hadn't ended, and neither search can find a mechanism that wasn't among its routes.", "On our structures, mostly of non-metals, VASP's single points repeated 133 of r²SCAN+rVV10's barriers to 0.008 eV on average (1% of their mean size), and 159 reaction energies to 0.012 eV (1%). A finer k-mesh moved such values by under 0.01 eV on average (under 1%), and by 0.17 eV at most.", "Energies are electronic ones, extrapolated to no smearing, with no zero-point, thermal or entropy terms and no spin–orbit coupling. They hold for this slab and coverage, and the slab's size wasn't varied for this case."], "reacting_bonds": {"site_and_mechanism": "at an OH bonded to one Si, whose proton is passed on by an OH bonded to one Si", "bonds_to_form": ["H97–I106", "Si102–O98", "H99–O96"], "bonds_to_break": ["O96–H97", "Si102–I106", "O98–H99"]}, "outcome": "Two saddles were found on the path.", "values": [{"quantity": "barrier", "definition": "The energy of saddle 1 less that of the adsorbed complex. It's the path's largest rise from a minimum to a later saddle. The path itself starts 0.34 eV above the latter, and no barrier between those two was calculated.", "eV": {"r²SCAN+rVV10": 0.87, "CCSD(T) on a cluster": 1.05, "HSE06-D3(BJ)": 1.05, "rev-vdW-DF2": 0.93, "RPBE": 0.78, "ωB97M-V": 0.98}, "agreement": "The slab's 4 methods with dispersion span 0.18 eV, or 21% of r²SCAN+rVV10's value.", "zero_point_term_to_add_eV": {"r²SCAN+rVV10": -0.01}}, {"quantity": "saddle's energy from the gas", "definition": "The energy of saddle 1 less that of the reactants apart. It's negative where the saddle lies below the gas's level.", "eV": {"r²SCAN+rVV10": 0.17, "CCSD(T) on a cluster": 0.32, "HSE06-D3(BJ)": 0.09, "rev-vdW-DF2": 0.25, "RPBE": 0.98, "ωB97M-V": 0.23}, "agreement": "The slab's 4 methods with dispersion agree on the sign, and span 0.16 eV, or 94% of r²SCAN+rVV10's value. RPBE, without dispersion, has the same sign as r²SCAN+rVV10.", "zero_point_term_to_add_eV": {"r²SCAN+rVV10": 0.0}}, {"quantity": "reverse barrier", "definition": "The energy of saddle 1 less that of the path's end. It's the largest such rise on the way back from the path's end.", "eV": {"r²SCAN+rVV10": 0.81, "CCSD(T) on a cluster": 1.0, "HSE06-D3(BJ)": 0.83, "rev-vdW-DF2": 0.84, "RPBE": 0.78, "ωB97M-V": 0.89}, "agreement": "The slab's 4 methods with dispersion span 0.08 eV, or 10% of r²SCAN+rVV10's value.", "zero_point_term_to_add_eV": {"r²SCAN+rVV10": 0.09}}, {"quantity": "largest rise", "definition": "Each method's own largest rise from one state to a later one, between the reactants and the products, among the states that it calculated. In r²SCAN+rVV10 it's from the adsorbed complex to saddle 1.", "eV": {"r²SCAN+rVV10": 0.87, "CCSD(T) on a cluster": 1.05, "HSE06-D3(BJ)": 1.05, "rev-vdW-DF2": 0.93, "RPBE": 0.98, "ωB97M-V": 0.98}, "agreement": "The slab's 4 methods with dispersion span 0.18 eV, or 21% of r²SCAN+rVV10's value.", "zero_point_term_to_add_eV": {"r²SCAN+rVV10": -0.01}}, {"quantity": "adsorption energy", "definition": "The energy of the adsorbed complex less that of the reactants apart. It's negative where the gas binds, before it reacts. Only places near the reacting sites were searched.", "eV": {"r²SCAN+rVV10": -0.7, "CCSD(T) on a cluster": -0.73, "HSE06-D3(BJ)": -0.96, "rev-vdW-DF2": -0.68, "RPBE": 0.2, "ωB97M-V": -0.75}, "agreement": "The slab's 4 methods with dispersion agree on the sign, and span 0.28 eV, or 40% of r²SCAN+rVV10's value. RPBE, without dispersion, has the opposite sign to r²SCAN+rVV10.", "zero_point_term_to_add_eV": {"r²SCAN+rVV10": 0.01}}, {"quantity": "reaction energy", "definition": "The energy of the products apart less that of the reactants apart. It's negative where the step releases energy. The surface after was relaxed from this path's end, and may not be in its lowest form.", "eV": {"r²SCAN+rVV10": -0.38, "CCSD(T) on a cluster": -0.5, "HSE06-D3(BJ)": -0.44, "rev-vdW-DF2": -0.37, "RPBE": 0.09, "ωB97M-V": -0.47}, "agreement": "The slab's 4 methods with dispersion agree on the sign, and span 0.10 eV, or 26% of r²SCAN+rVV10's value. RPBE, without dispersion, has the opposite sign to r²SCAN+rVV10.", "zero_point_term_to_add_eV": {"r²SCAN+rVV10": -0.13}}, {"quantity": "reaction energy to the lowest product found", "definition": "The same equation's energy, to the lowest product of a separate search over sites and conformers, which a learned potential proposed and DFT relaxed. No path to that product was calculated. This case's series take this value. Its route or site, before it relaxed: at an OH bonded to one Si, with that group's own hydrogen. In it O92 is bonded to Si71 and Si102; Si102 is bonded to H104, H103, O92 and I106.", "eV": {"r²SCAN+rVV10": -0.6, "HSE06-D3(BJ)": -0.69, "rev-vdW-DF2": -0.58, "RPBE": -0.03, "ωB97M-V": -0.68}, "agreement": "The slab's 4 methods with dispersion agree on the sign, and span 0.11 eV, or 18% of r²SCAN+rVV10's value."}, {"quantity": "reaction energy before anything leaves", "definition": "The energy of the path's end less that of the reactants apart.", "eV": {"r²SCAN+rVV10": -0.64, "CCSD(T) on a cluster": -0.68, "HSE06-D3(BJ)": -0.74, "rev-vdW-DF2": -0.58, "RPBE": 0.2, "ωB97M-V": -0.66}, "agreement": "The slab's 4 methods with dispersion agree on the sign, and span 0.16 eV, or 25% of r²SCAN+rVV10's value. RPBE, without dispersion, has the opposite sign to r²SCAN+rVV10.", "zero_point_term_to_add_eV": {"r²SCAN+rVV10": -0.09}}, {"quantity": "desorption energy of what leaves", "definition": "The energy of the products apart less that of the path's end. It includes the surface's relaxation afterwards, and no barrier to it was searched for.", "eV": {"r²SCAN+rVV10": 0.25, "CCSD(T) on a cluster": 0.18, "HSE06-D3(BJ)": 0.3, "rev-vdW-DF2": 0.21, "RPBE": -0.1, "ωB97M-V": 0.19}, "agreement": "The slab's 4 methods with dispersion agree on the sign, and span 0.11 eV, or 44% of r²SCAN+rVV10's value. RPBE, without dispersion, has the opposite sign to r²SCAN+rVV10.", "zero_point_term_to_add_eV": {"r²SCAN+rVV10": -0.04}}], "rate_constants": {"about": "log₁₀ of rates in s⁻¹ over one saddle at one site, by harmonic transition-state theory. Each takes its method's energies, and r²SCAN+rVV10's quantum vibrations of the atoms that the zero-point terms cover, with those under 50 cm⁻¹ raised to that. The spread is that of the methods with dispersion. It isn't the whole error, since tunnelling, other paths, anharmonic motion and the other atoms' entropy are left out. None is given where a barrier is too low for the theory, or from a molecule that the method binds by under 3kT. They haven't been checked against measurements, and aren't rates of growth or etching.", "tables": [{"of": "From the gas over saddle 1. It's for a free site and an ideal gas at 1 Torr, and holds while adsorbed molecules mostly desorb again. None is given where they would mostly fill the site.", "rates": [{"celsius": 100, "log10_per_second": {"r²SCAN+rVV10": -3.3, "CCSD(T) on a cluster": -5.3, "HSE06-D3(BJ)": null, "rev-vdW-DF2": -4.4, "RPBE": -14.2, "ωB97M-V": -4.1}}, {"celsius": 200, "log10_per_second": {"r²SCAN+rVV10": -2.7, "CCSD(T) on a cluster": -4.2, "HSE06-D3(BJ)": -1.8, "rev-vdW-DF2": -3.5, "RPBE": -11.3, "ωB97M-V": -3.3}, "spread_in_decades": 2.4}, {"celsius": 300, "log10_per_second": {"r²SCAN+rVV10": -2.3, "CCSD(T) on a cluster": -3.6, "HSE06-D3(BJ)": -1.5, "rev-vdW-DF2": -3.0, "RPBE": -9.3, "ωB97M-V": -2.8}, "spread_in_decades": 2.1}, {"celsius": 400, "log10_per_second": {"r²SCAN+rVV10": -1.9, "CCSD(T) on a cluster": -3.1, "HSE06-D3(BJ)": -1.3, "rev-vdW-DF2": -2.6, "RPBE": -8.0, "ωB97M-V": -2.4}, "spread_in_decades": 1.8}]}, {"of": "From the adsorbed complex over saddle 1. The molecule can desorb instead, so this doesn't rank gases by how readily they react.", "rates": [{"celsius": 100, "log10_per_second": {"r²SCAN+rVV10": 0.2, "CCSD(T) on a cluster": -2.2, "HSE06-D3(BJ)": -2.2, "rev-vdW-DF2": -0.6, "RPBE": null, "ωB97M-V": -1.3}, "spread_in_decades": 2.4}, {"celsius": 200, "log10_per_second": {"r²SCAN+rVV10": 2.6, "CCSD(T) on a cluster": 0.7, "HSE06-D3(BJ)": 0.7, "rev-vdW-DF2": 2.0, "RPBE": null, "ωB97M-V": 1.4}, "spread_in_decades": 1.9}, {"celsius": 300, "log10_per_second": {"r²SCAN+rVV10": 4.2, "CCSD(T) on a cluster": 2.6, "HSE06-D3(BJ)": 2.5, "rev-vdW-DF2": 3.6, "RPBE": null, "ωB97M-V": 3.2}, "spread_in_decades": 1.7}, {"celsius": 400, "log10_per_second": {"r²SCAN+rVV10": 5.2, "CCSD(T) on a cluster": 3.9, "HSE06-D3(BJ)": 3.9, "rev-vdW-DF2": 4.8, "RPBE": null, "ωB97M-V": 4.4}, "spread_in_decades": 1.3}]}, {"of": "Backwards from the path's end over saddle 1. The molecule can desorb instead, so this doesn't rank gases by how readily they react.", "rates": [{"celsius": 100, "log10_per_second": {"r²SCAN+rVV10": -0.4, "CCSD(T) on a cluster": -3.0, "HSE06-D3(BJ)": -0.7, "rev-vdW-DF2": -0.8, "RPBE": null, "ωB97M-V": -1.5}, "spread_in_decades": 2.6}, {"celsius": 200, "log10_per_second": {"r²SCAN+rVV10": 2.1, "CCSD(T) on a cluster": 0.1, "HSE06-D3(BJ)": 1.9, "rev-vdW-DF2": 1.8, "RPBE": null, "ωB97M-V": 1.2}, "spread_in_decades": 2.0}, {"celsius": 300, "log10_per_second": {"r²SCAN+rVV10": 3.7, "CCSD(T) on a cluster": null, "HSE06-D3(BJ)": 3.5, "rev-vdW-DF2": 3.5, "RPBE": null, "ωB97M-V": null}}, {"celsius": 400, "log10_per_second": {"r²SCAN+rVV10": 4.9, "CCSD(T) on a cluster": null, "HSE06-D3(BJ)": 4.7, "rev-vdW-DF2": null, "RPBE": null, "ωB97M-V": null}}]}]}, "notes": ["Where two minima follow each other on the path, the saddle between them wasn't located. They can differ in conformation or in bonding."], "states": {"about": "All of these are r²SCAN+rVV10's, unless a key names another method. An atom's number is its place in the cell, and a bonded neighbour is any atom within about 1.3 times the sum of the covalent radii, which at a saddle can be a mere contact. Energies count from the surface before the step, with any arriving gas far away. An imaginary wavenumber is from DFT's curvature along a direction that the optimiser's model gave, so its size is a lower limit. Stiff vibrations are the harmonic ones above 1300 cm⁻¹, of the atoms around the reacting bonds alone. A slab's gap and edges are those of the whole thin slab at its k-points, surface states and underside included, so they aren't the material's own. Where a molecule has no bound empty level, its LUMO is a state of its box. The dipole is the whole cell's, and is positive where its positive end is on top.", "in_order": [{"state": "the surface before the step", "is": "a minimum", "lengths_Å": {"H99–O96": 1.69, "O96–H97": 0.97, "O98–H99": 0.98}, "stiff_vibrations_per_cm": [3475, 3637], "bonded_neighbours_Å": {"O96": "H97 0.97, Si72 1.63", "H97": "O96 0.97", "O98": "H99 0.98, Si74 1.59", "H99": "O98 0.98"}, "bader_charges_e": {"O96": -1.46, "H97": 0.64, "O98": -1.49, "H99": 0.66}, "gap_eV": {"r²SCAN+rVV10": 6.22, "HSE06-D3(BJ)": 7.34}, "band_edges_from_the_vacuum_eV": {"r²SCAN+rVV10": {"highest_filled": -8.15, "lowest_empty": -1.93}, "HSE06-D3(BJ)": {"highest_filled": -9.09, "lowest_empty": -1.75}}, "dipole_e_Å": -0.49}, {"state": "the arriving gas", "is": "a molecule of SiH₂I₂", "lengths_Å": {"Si102–I106": 2.44}, "stiff_vibrations_per_cm": [2246, 2263], "bonded_neighbours_Å": {"Si102": "H103 1.48, H104 1.48, I106 2.44, I105 2.44", "I106": "Si102 2.44"}, "bader_charges_e": {"Si102": 2.51, "I106": -0.59}, "homo_lumo_gap_eV": {"r²SCAN+rVV10": 4.9, "HSE06-D3(BJ)": 5.47}}, {"state": "the adsorbed complex", "is": "a minimum off the path, the lowest that was found with the gas whole, which may lie at another site", "energy_eV": -0.7, "lengths_Å": {"Si102–I106": 2.42, "I105–H101": 2.62, "I105–H93": 2.86}, "stiff_vibrations_per_cm": [2262, 2295, 3447, 3613], "bonded_neighbours_Å": {"H93": "O92 0.96", "H101": "O100 0.97", "Si102": "H104 1.47, H103 1.47, I106 2.42, I105 2.49", "I105": "Si102 2.49", "I106": "Si102 2.42"}, "bader_charges_e": {"H93": 0.61, "H101": 0.61, "Si102": 2.5, "I105": -0.58, "I106": -0.54, "sum over the atoms from the gas": 0.09}, "gap_eV": {"r²SCAN+rVV10": 4.77, "HSE06-D3(BJ)": 5.46}, "dipole_e_Å": -0.55}, {"state": "the path's start", "is": "a minimum", "energy_eV": -0.35, "lengths_Å": {"H97–I106": 3.35, "Si102–O98": 3.18, "H99–O96": 1.66, "O96–H97": 0.97, "Si102–I106": 2.47, "O98–H99": 0.98}}, {"state": "saddle 1", "is": "a saddle", "energy_eV": 0.17, "lengths_Å": {"H97–I106": 2.99, "Si102–O98": 1.88, "H99–O96": 1.43, "O96–H97": 0.98, "Si102–I106": 2.71, "O98–H99": 1.05}, "angles_deg": {"O96–H97–I106": 121, "Si102–I106–H97": 84, "I106–Si102–O98": 83, "H99–O98–Si102": 116, "H97–O96–H99": 104, "O98–H99–O96": 169}, "imaginary_wavenumber_per_cm": 48, "stiff_vibrations_per_cm": [1391, 2209, 2279, 2306, 3487], "bonded_neighbours_Å": {"O96": "H97 0.98, Si72 1.65", "H97": "O96 0.98", "O98": "H99 1.05, Si74 1.65, Si102 1.88", "H99": "O98 1.05", "Si102": "H103 1.47, H104 1.48, O98 1.88, I105 2.54, I106 2.71", "I106": "Si102 2.71"}, "bader_charges_e": {"O96": -1.46, "H97": 0.65, "O98": -1.6, "H99": 0.68, "Si102": 2.59, "I106": -0.58}, "gap_eV": {"r²SCAN+rVV10": 3.9, "HSE06-D3(BJ)": 4.54}, "dipole_e_Å": -1.05}, {"state": "intermediate 1", "is": "a minimum", "energy_eV": -0.56, "lengths_Å": {"H97–I106": 2.07, "Si102–O98": 1.67, "H99–O96": 1.01, "O96–H97": 1.11, "Si102–I106": 3.94, "O98–H99": 1.56}}, {"state": "intermediate 2", "is": "a minimum", "energy_eV": -0.58, "lengths_Å": {"H97–I106": 2.0, "Si102–O98": 1.67, "H99–O96": 1.0, "O96–H97": 1.15, "Si102–I106": 4.47, "O98–H99": 1.59}}, {"state": "saddle 2", "is": "a saddle", "energy_eV": -0.58, "lengths_Å": {"H97–I106": 1.92, "Si102–O98": 1.66, "H99–O96": 0.99, "O96–H97": 1.21, "Si102–I106": 4.44, "O98–H99": 1.62}, "angles_deg": {"O96–H97–I106": 170, "Si102–I106–H97": 58, "I106–Si102–O98": 51, "H99–O98–Si102": 116, "H97–O96–H99": 101, "O98–H99–O96": 152}, "imaginary_wavenumber_per_cm": 151, "stiff_vibrations_per_cm": [1399, 2269, 2289, 3213], "bonded_neighbours_Å": {"O96": "H99 0.99, H97 1.21, Si72 1.66", "H97": "O96 1.21, I106 1.92", "O98": "Si74 1.63, Si102 1.66", "H99": "O96 0.99", "Si102": "H104 1.47, H103 1.47, O98 1.66, I105 2.44", "I106": "H97 1.92"}, "bader_charges_e": {"O96": -1.42, "H97": 0.44, "O98": -1.67, "H99": 0.67, "Si102": 2.82, "I106": -0.5}, "gap_eV": {"r²SCAN+rVV10": 4.46, "HSE06-D3(BJ)": 5.12}, "dipole_e_Å": -0.82}, {"state": "the path's end", "is": "a minimum", "energy_eV": -0.64, "lengths_Å": {"H97–I106": 1.65, "Si102–O98": 1.65, "H99–O96": 0.97, "O96–H97": 1.8, "Si102–I106": 4.57, "O98–H99": 1.75}, "stiff_vibrations_per_cm": [1904, 2262, 2277, 3617], "bonded_neighbours_Å": {"O96": "H99 0.97, Si72 1.62", "H97": "I106 1.65", "O98": "Si74 1.63, Si102 1.65", "H99": "O96 0.97", "Si102": "H104 1.47, H103 1.47, O98 1.65, I105 2.44", "I106": "H97 1.65"}, "bader_charges_e": {"O96": -1.46, "H97": 0.1, "O98": -1.68, "H99": 0.64, "Si102": 2.83, "I106": -0.09}, "gap_eV": {"r²SCAN+rVV10": 5.21, "HSE06-D3(BJ)": 5.88}, "dipole_e_Å": -0.39}, {"state": "the surface after the step", "is": "a minimum", "lengths_Å": {"Si102–O98": 1.66, "H99–O96": 0.97, "O98–H99": 1.74}, "stiff_vibrations_per_cm": [2261, 2278, 3593], "bonded_neighbours_Å": {"O96": "H99 0.97, Si72 1.62", "O98": "Si74 1.63, Si102 1.66", "H99": "O96 0.97", "Si102": "H104 1.47, H103 1.47, O98 1.66, I105 2.44"}, "bader_charges_e": {"O96": -1.49, "O98": -1.67, "H99": 0.65, "Si102": 2.82}, "gap_eV": {"r²SCAN+rVV10": 5.21, "HSE06-D3(BJ)": 5.87}, "band_edges_from_the_vacuum_eV": {"r²SCAN+rVV10": {"highest_filled": -7.06, "lowest_empty": -1.85}, "HSE06-D3(BJ)": {"highest_filled": -7.49, "lowest_empty": -1.62}}, "dipole_e_Å": -0.43}, {"state": "the leaving gas", "is": "a molecule of HI", "lengths_Å": {"H97–I106": 1.61}, "stiff_vibrations_per_cm": [2319], "bonded_neighbours_Å": {"H97": "I106 1.61", "I106": "H97 1.61"}, "bader_charges_e": {"H97": -0.06, "I106": 0.06}, "homo_lumo_gap_eV": {"r²SCAN+rVV10": 5.62, "HSE06-D3(BJ)": 6.2}}]}, "structures": {"about": "Positions in Å of the reacting groups and the atoms that hold them, with the vacuum along +z. The slab is periodic in its plane, so two bonded atoms may be printed a cell apart. The minima and saddles are r²SCAN+rVV10's.", "the path's start": "Si72 8.24 6.46 14.73; Si74 7.37 1.86 14.86; O96 8.35 5.10 15.63; H97 9.24 4.94 15.99; O98 7.27 2.79 16.16; H99 7.52 3.73 16.03; Si102 7.80 2.29 19.25; H103 7.32 1.22 18.37; H104 7.96 1.83 20.65; I105 6.31 4.20 19.27; I106 10.07 2.94 18.54", "saddle 1": "Si72 8.24 6.43 14.71; Si74 7.40 1.83 14.79; O96 8.38 5.03 15.57; H97 9.25 4.91 16.01; O98 7.32 2.87 16.07; H99 7.66 3.83 15.87; Si102 6.96 2.47 17.88; H103 6.89 1.02 17.67; H104 6.92 2.83 19.31; I105 4.66 3.47 17.49; I106 9.62 2.88 18.17", "saddle 2": "Si72 8.26 6.38 14.74; Si74 7.28 1.86 14.79; O96 8.24 4.95 15.59; H97 8.93 4.58 16.52; O98 6.90 2.84 16.04; H99 7.50 4.28 15.63; Si102 5.57 2.87 17.04; H103 5.42 1.56 17.69; H104 5.81 3.97 17.98; I105 3.59 3.37 15.72; I106 9.83 3.72 17.98", "the path's end": "Si72 8.25 6.35 14.74; Si74 7.33 1.84 14.82; O96 8.34 4.96 15.57; H97 9.24 4.25 16.95; O98 6.97 2.77 16.11; H99 7.59 4.34 15.64; Si102 5.58 2.90 17.00; H103 5.28 1.60 17.64; H104 5.82 3.98 17.97; I105 3.73 3.53 15.55; I106 9.95 3.45 18.22"}, "run_times": ["search for the step's paths with the learned potential PET-MAD and D3(BJ) (106 atoms): 3,724 s on 16 vCPUs (Intel Xeon).", "first guesses at the step's saddles with the learned potential PET-MAD and D3(BJ) (106 atoms): 553 s on 16 vCPUs (AMD EPYC).", "searches for saddles and their ends with a learned potential, and not DFT, 3 runs (106 atoms): 56 to 450 s each on one shared H100.", "turning groups about their bonds, with no energies: 2 s on 4 vCPUs (AMD EPYC).", "relaxations with a learned potential, and not DFT, 2 runs (104 to 106 atoms): 25 to 38 s each on one shared H100.", "checks of the proposed structures with the learned potential PET-MAD and D3(BJ), 2 runs (106 atoms): 40 to 178 s each on 8 vCPUs (Intel Xeon).", "r²SCAN+rVV10 relaxation in our DFT code, with the learned potential PET-MAD choosing the steps, 11 runs (101 to 106 atoms): 30 to 96 s each on 16 vCPUs (AMD EPYC).", "r²SCAN+rVV10 single point in our DFT code, with a search for lower electronic states, 17 runs (101 to 106 atoms): 40 to 85 s each on 16 vCPUs (AMD EPYC, Intel Xeon).", "r²SCAN+rVV10 relaxation of a molecule in our DFT code, with the learned potential PET-MAD choosing the steps, 2 runs (2 to 5 atoms): 15 to 20 s each on 8 vCPUs (AMD EPYC).", "r²SCAN+rVV10 single point of a molecule in our DFT code, with a search for lower electronic states, 2 runs (2 to 5 atoms): 17 to 27 s each on 8 vCPUs (AMD EPYC).", "r²SCAN+rVV10 search for saddles and their ends in our DFT code, with the learned potential PET-MAD choosing the steps (106 atoms): 960 s on 16 vCPUs (AMD EPYC).", "search for the lowest product with the learned potential PET-MAD and D3(BJ) (106 atoms): 459 s on 16 vCPUs (Intel Xeon).", "rev-vdW-DF2 single point in our DFT code, with a search for lower electronic states, 2 runs (101 to 104 atoms): 30 to 41 s each on 16 vCPUs (AMD EPYC).", "RPBE single point in our DFT code, with a search for lower electronic states, 2 runs (101 to 104 atoms): 18 to 23 s each on 16 vCPUs (AMD EPYC).", "HSE06-D3(BJ) single point in our DFT code, with a search for lower electronic states, 2 runs (101 to 104 atoms): 15 to 18 s each on one H200.", "ωB97M-V single point in our DFT code, with a search for lower electronic states, 2 runs (101 to 104 atoms): 30 s each on one H200.", "rev-vdW-DF2 single point of a molecule in our DFT code, with a search for lower electronic states, 2 runs (2 to 5 atoms): 15 to 25 s each on 8 vCPUs (AMD EPYC).", "RPBE single point of a molecule in our DFT code, with a search for lower electronic states, 2 runs (2 to 5 atoms): 11 to 16 s each on 8 vCPUs (AMD EPYC).", "HSE06-D3(BJ) single point of a molecule in our DFT code, with a search for lower electronic states, 2 runs (2 to 5 atoms): 21 to 34 s each on 8 vCPUs (AMD EPYC).", "ωB97M-V single point of a molecule in our DFT code, with a search for lower electronic states, 2 runs (2 to 5 atoms): 62 to 115 s each on 8 vCPUs (AMD EPYC).", "rev-vdW-DF2 single points on 5 structures in our DFT code, with a search for lower electronic states (106 atoms): 211 s on 16 vCPUs (AMD EPYC).", "RPBE single points on 5 structures in our DFT code, with a search for lower electronic states (106 atoms): 123 s on 16 vCPUs (AMD EPYC).", "HSE06-D3(BJ) single points on 5 structures in our DFT code, with a search for lower electronic states (106 atoms): 81 s on one H200.", "ωB97M-V single points on 5 structures in our DFT code, with a search for lower electronic states (106 atoms): 125 s on one H200.", "r²SCAN+rVV10 force constants by finite differences in our DFT code, 6 runs (101 to 106 atoms): 220 to 633 s each on 16 vCPUs (AMD EPYC).", "r²SCAN+rVV10 force constants by finite differences in our DFT code, 2 runs (2 to 5 atoms): 37 to 142 s each on 8 vCPUs (AMD EPYC).", "single points of a molecule or a capped cluster in HSE06-D3(BJ), ωB97M-V, r²SCAN+rVV10, in a triple-zeta basis, in our DFT code, 8 runs (2 to 17 atoms): 5 to 28 s each on 8 vCPUs (AMD EPYC).", "CCSD(T) of a molecule or a capped cluster in a triple-zeta basis, with MP2 in a quadruple-zeta one, in our DFT code, 3 runs (2 to 12 atoms): 5 to 27 s each on 8 vCPUs (AMD EPYC).", "CCSD(T) of a molecule or a capped cluster in a triple-zeta basis, with MP2 in a quadruple-zeta one, in our DFT code, 5 runs (15 to 17 atoms): 46 to 87 s each on 16 vCPUs (AMD EPYC)."]}